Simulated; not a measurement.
{"formula": "AuGaBi3", "space_group": "Ima2", "property": "Mössbauer parameters", "of": {"nucleus": "197Au"}, "method": {"name": "r²SCAN+rVV10", "program": "dft", "known_error": "Those of linear gold(I) were 11 to 38% too small, and those of square-planar gold(III) up to 1.9 mm/s off, most of all where the measured one is near zero."}, "notes": ["Spin–orbit coupling is left out, which can move the gradients at and beside Au and Bi. In our tests it moved some heavy elements' by next to nothing, and Bi's in Bi₂Se₃ by over half.", "The line was fitted to shifts from −1.47 to +2.45 mm/s, so one outside that range may be further off."], "values": {"sites": {"Au": {"isomer_shift_mm_per_s": null, "quadrupole_splitting_mm_per_s": 1.82, "Vzz_1e21_V_per_m2": 16.7, "asymmetry": 0.37, "Vzz_axis": "along a"}}}, "structure": {"cell": {"a": 11.748, "b": 6.994, "c": 6.781}, "sites": [["Au", "4b", 0.25, 0.0193, 0], ["Ga", "4b", 0.25, 0.1576, 0.3387], ["Bi", "4b", 0.25, 0.6306, 0.1175], ["Bi", "8c", 0.0139, 0.2203, 0.0548]], "relaxed_in": "r²SCAN+rVV10", "starting_structure": "a calculated one from the Alexandria database"}, "ground_state": {"method": "r²SCAN+rVV10", "program": "dft", "energy_above_hull_meV_per_atom": 133, "magnetic_order": "none"}, "notes_on_the_results": {"notes": ["The parameters are for atoms at rest. Velocities are for the γ ray of 77.3 keV. The splitting has the sign of eQVzz, for the ground level's tabulated quadrupole moment Q of +547 mb (Stone, IAEA, INDC(NDS)-0833, 2021).", "At Au the isomer shift comes out as +3.55 mm/s.", "By Löwdin's projections in the DFT code, Au's d orbitals hold 9.60 electrons, and dxy + dx²−y² − (dxz + dyz)/2 − dz² is −0.13, with z along the axis of Vzz. These counts move charge from anions to cations, so they compare only between sites with like neighbours, and to about 0.03 electron. A positive imbalance makes Vzz more positive, but uneven p orbitals, which aren't counted, often outweigh it.", "The isomer shift is against a source in Pt, from the density at the nucleus by a straight line that is fitted to the measured shifts of 12 sites. It misses those by nearly a fifth of their range, so the shift isn't given as a value.", "The remaining notes are on the crystal's structure and ground state.", "Spin–orbit coupling takes the ground state's density of states at the Fermi level from 0.29 to 0.36 per eV per atom."]}, "run_times": {"this_property": ["r²SCAN+rVV10 single point with electric field gradients (10 atoms, 1,440 k-points): 3.6 min on 4 vCPUs (Intel Xeon).", "r²SCAN+rVV10 single point with electric field gradients on a coarser k-mesh as a check (10 atoms, 720 k-points): 1.8 min on 4 vCPUs (Intel Xeon).", "r²SCAN+rVV10 single point (10 atoms, 300 k-points): 17 s on 16 vCPUs (AMD EPYC).", "Together these used 26 vCPU-minutes."]}}